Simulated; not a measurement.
{"material": "amorphous SnO₂", "defect": "Si in place of Sn", "method": "These results are calculated by density functional theory, in the hybrid HSE06 unless a key names another functional. The film is modelled by 6 periodic cells, with no surface, which were chosen from 8 for a low energy and a wide gap. First the learned potential PET-MAD-S 1.6 quenched them from the melt at about 60 K/ps, with springs to keep hot anions from pairing. r²SCAN then aged each by keeping whichever of over 100 local disturbances lowered it, and r²SCAN+rVV10 relaxed it to zero stress. Plain r²SCAN then relaxed its atoms once more. Each site is a random Sn atom of a cell. The film only relaxes about the defect, and isn't melted or annealed with it, so an impurity that was there during growth may be bonded otherwise. Our plane-wave PAW DFT code relaxed each charge at fixed volume and spin, first in r²SCAN (500 eV) from distorted starts and from the neighbouring charges' structures, and then in HSE06 (450 eV) from the best of those, at the k-point (¼, ¼, ¼), with Γ too for the band edges. Spin–orbit coupling and zero-point motion are left out. Charged cells have Kumagai and Oba's correction, and vertical levels that of Gake et al., both in our own code, with the film's dielectric constants from perturbation theory in r²SCAN, at Γ in one to three of its cells.", "known_error": "In our tests, mostly on vacancies, H and main-group guests in oxides and nitrides, a site's thermodynamic level in HSE06 moved by 0.05 eV in VASP at the same structures (root mean square), by 0.2 in a cell four times as large, and by 0.2 with 60% more starts, which moved a mean of six sites by 0.1. Most hardly moved, and a few by 1 eV or more. Those starts moved HSE06's vertical levels by 0.4 eV, and formation energies in both HSE06 and r²SCAN by 0.2, apart from two sites in Si₃N₄. Where we compared them, HSE06's gaps of such cells lay from about 1.5 eV under measured ones (SiO₂ and AlN) to about 1 over (Nb₂O₅), so whether a level near an edge is in a real film's gap isn't settled.", "check_against_measurements": "In HSE06, eleven vertical levels in amorphous oxides were 0.9 eV from measured absorption, photoemission and detrapping energies (root mean square), which misses our bar of 0.6, though an absorption also has the attraction that these leave out. The error in a change was 1.2 eV, against 2.1 for predicting none. HSE06's thermodynamic levels in two silicate glasses failed against redox potentials in melts: under 80% of pairs were in order, and changes were worse than predicting none. A melt compensates each charge and these cells don't, and the errors follow the defect's charge, by about 1 eV for each unit.", "definitions": "A level is the Fermi level at which two relaxed charges are equal in energy, whatever barrier lies between them. A vertical level keeps the atoms of its first charge, and has no attraction between electron and hole. Each method's edges are its own highest filled and lowest empty levels of the same cell with nothing added. They can be tail states, and they and the film's own traps can lie on the miscoordinated atoms that a fast quench leaves. U is the level at which a charge gains an electron less that at which it loses one. It is given only at sites where every carrier is on or beside the defect, and the spin on the Si changes in both steps with no bond between anions made or broken, so its mean needn't be the difference of the mean levels. A carrier counts as spread if under about half of it lies in a sphere of 15 atoms' volume. So small a cell can't hold a shallow, hydrogen-like state. A state with no unpaired electron is spin-restricted. Each method has its own state of each charge, which is the lowest that it found, except that one with a spread carrier has to be 0.7 eV lower to count, and one with a carrier trapped elsewhere 0.5 eV. Charges that weren't tried can be lower, as the film itself can trap further carriers. A bond is any contact within 0.45 Å of the covalent radii's sum that no third atom bridges at over 80°. Formation energies have the Fermi level at the method's own valence edge, and exchange atoms with Si and grey Sn. They leave out what the glass itself gained, where undoing the defect shows a gain. If the Si held all the change, its formal valence would be the charge plus 4. An atom's spin or share is that in its Voronoi cell.", "charges_tried": ["+1", "0", "−1", "−2"], "site": "3 of 6", "place_angstrom": [2.8, 3.56, 0.54], "bonds_of_the_Sn_that_was_there_in_r2scan": "O at 2.01, O at 2.07, O at 2.07, O at 2.10, O at 2.13, O at 2.16 Å", "the_host_cells_atoms_by_number_of_bonds_in_r2scan": {"O": {"2": 6, "3": 63, "4": 1}, "Sn": {"5": 7, "6": 26, "7": 2}}, "structure_before_relaxing_made_from_the_r2scan_host": {"lattice_angstrom": [[11.055, -0.029, 0.294], [-0.033, 10.935, 0.009], [0.3, 0.011, 10.992]], "positions_angstrom": {"O1": [2.7, 7.37, 2.91], "O2": [2.78, 3.49, 9.49], "O3": [1.18, 5.95, 7.77], "O4": [7.9, 0.56, 2.01], "O5": [6.84, 5.52, 5.98], "O6": [4.8, 1.74, 8.73], "O7": [2.61, 1.46, 0.22], "O8": [8.23, 10.65, 9.56], "O9": [5.56, 3.01, 2.91], "O10": [2.59, 2.99, 2.46], "O11": [0.61, 1.98, 4.52], "O12": [7.83, 2.96, 0.97], "O13": [1.97, 9.09, 0.44], "O14": [7.21, 7.08, 8.13], "O15": [4.06, 9.74, 4.47], "O16": [9.7, 3.33, 2.94], "O17": [9.35, 5.8, 1.51], "O18": [0.13, 1.37, 2.03], "O19": [7.12, 10.46, 4.66], "O20": [9.08, 8.6, 1.82], "O21": [4.28, 8.81, 1.6], "O22": [10.06, 2.0, 10.49], "O23": [0.79, 4.03, 0.92], "O24": [5.97, 6.22, 0.98], "O25": [1.01, 0.75, 8.56], "O26": [7.3, 2.16, 9.53], "O27": [8.16, 2.06, 5.32], "O28": [6.03, 9.34, 8.86], "O29": [4.52, 7.63, 10.32], "O30": [3.42, 7.42, 5.32], "O31": [0.66, 7.01, 1.48], "O32": [7.35, 5.45, 2.99], "O33": [8.42, 9.14, 6.77], "O34": [9.36, 4.67, 5.61], "O35": [11.0, 7.51, 10.44], "O36": [6.04, 3.33, 7.26], "O37": [6.68, 8.38, 2.82], "O38": [2.47, 0.24, 2.85], "O39": [9.8, 6.7, 7.44], "O40": [1.32, 10.71, 5.54], "O41": [7.27, 4.78, 9.84], "O42": [4.96, 6.11, 3.9], "O43": [10.12, 9.22, 8.73], "O44": [9.99, 0.81, 7.36], "O45": [6.08, 8.06, 5.68], "O46": [10.35, 4.78, 9.79], "O47": [9.61, 10.64, 4.34], "O48": [6.77, 0.32, 7.13], "O49": [5.82, 0.34, 11.05], "O50": [1.97, 8.74, 7.93], "O51": [0.37, 9.19, 2.78], "O52": [0.8, 8.02, 5.4], "O53": [0.29, 5.29, 3.59], "O54": [10.34, 10.58, 0.36], "O55": [3.63, 10.47, 9.78], "O56": [4.91, 3.15, 0.35], "O57": [4.92, 1.18, 5.28], "O58": [8.94, 3.64, 7.96], "O59": [3.32, 3.18, 4.81], "O60": [4.87, 0.6, 2.34], "O61": [3.58, 5.29, 1.36], "O62": [2.79, 1.67, 7.18], "O63": [4.0, 9.92, 7.06], "O64": [9.13, 7.14, 4.39], "O65": [0.76, 3.43, 7.0], "O66": [2.23, 6.09, 10.35], "O67": [4.82, 5.15, 9.44], "O68": [7.8, 7.72, 10.59], "O69": [3.83, 4.72, 6.84], "O70": [4.14, 7.02, 7.84], "Sn71": [6.36, 0.38, 9.14], "Sn72": [0.6, 0.09, 3.59], "Sn73": [5.4, 4.9, 2.38], "Sn74": [7.77, 3.66, 6.32], "Sn75": [5.52, 10.23, 5.81], "Sn76": [8.55, 0.24, 6.04], "Sn77": [9.24, 5.21, 3.61], "Sn78": [0.81, 7.29, 3.57], "Sn79": [3.79, 1.7, 3.6], "Sn80": [10.53, 4.81, 7.51], "Sn81": [4.91, 6.32, 6.04], "Sn82": [0.67, 3.3, 2.94], "Sn83": [11.03, 5.66, 0.33], "Sn84": [9.44, 1.77, 1.52], "Sn85": [8.13, 9.8, 3.11], "Sn86": [8.03, 7.24, 6.11], "Sn87": [2.89, 7.26, 0.87], "Sn88": [6.24, 6.55, 9.92], "Sn89": [2.47, 9.07, 5.92], "Sn90": [3.48, 10.6, 0.98], "Sn91": [10.24, 0.2, 9.46], "Sn92": [7.72, 7.06, 1.58], "Sn93": [4.29, 2.73, 6.44], "Sn94": [4.01, 8.82, 8.76], "Sn95": [5.76, 3.44, 9.37], "Sn96": [8.09, 8.77, 8.82], "Sn97": [11.02, 8.85, 1.03], "Sn98": [0.84, 1.53, 6.55], "Sn99": [8.79, 3.51, 10.0], "Sn100": [0.28, 7.73, 8.12], "Sn101": [2.98, 5.4, 8.56], "Sn102": [2.83, 1.33, 9.2], "Sn103": [4.58, 8.09, 3.49], "Sn104": [6.19, 1.75, 1.34], "Si105": [2.8, 3.56, 0.54]}}, "gap_in_hse06_ev": 2.38, "gap_in_r2scan_ev": 1.26, "levels": [{"charges": "+1/0", "above_valence_edge_in_hse06_ev": 0.97, "below_conduction_edge_in_hse06_ev": 1.41, "above_valence_edge_in_r2scan_ev": 0.14, "notes_on_hse06": ["Here the spin changes on the atoms beside the Si, and hardly on the Si itself."]}, {"charges": "0/−1", "above_valence_edge_in_hse06_ev": null, "below_conduction_edge_in_hse06_ev": null, "notes_on_hse06": ["Here there is no value, as a carrier is spread over the cell at charge −1."]}, {"charges": "−1/−2", "above_valence_edge_in_hse06_ev": null, "below_conduction_edge_in_hse06_ev": null, "notes_on_hse06": ["Here there is no value, as a carrier is spread over the cell at charge −1 and −2."]}], "vertical_levels": [{"from_charge": "+1", "to_charge": "0", "above_valence_edge_in_hse06_ev": 2.72, "below_conduction_edge_in_hse06_ev": -0.34, "notes_on_hse06": ["Here it lies within the conduction band."]}], "states_in_hse06": [{"charge": "+1", "unpaired_electrons": 1, "carriers": "on or beside the defect", "lowest_of_the_charges_tried_at_fermi_levels": "below 0.97 eV", "formation_energy_in_r2scan_ev": -1.95, "correction_included_in_hse06_ev": -0.06, "bonds_of_the_added_Si": "O at 1.70, O at 1.72, O at 1.73, O at 1.77, O at 1.78 Å", "atoms_with_most_spin": [{"atom": "O61", "spin": 0.73, "from_the_added_atom_angstrom": 1.7, "bonds": "Si at 1.72, Sn at 2.36 Å"}, {"atom": "O10", "spin": 0.25, "from_the_added_atom_angstrom": 1.8, "bonds": "Si at 1.78, Sn at 2.03, Sn at 2.25 Å"}], "other_minima": [{"uncorrected_energy_over_this_in_hse06_ev": 0.08, "unpaired_electrons": 1}], "unpaired_electrons_tried_in_either_method": [1], "starts": {"HSE06": 4, "r²SCAN": 13}, "largest_force_ev_per_angstrom": 0.027, "relaxed_positions_of_atoms_that_moved_over_0.15_angstrom": {"O1": [2.85, 7.06, 2.69], "O2": [2.72, 3.56, 9.79], "O6": [4.79, 1.83, 8.89], "O7": [2.61, 1.68, 0.26], "O9": [5.61, 2.92, 3.05], "O10": [2.48, 3.04, 2.3], "O12": [8.02, 2.81, 0.94], "O13": [1.84, 9.26, 0.39], "O21": [4.15, 8.89, 1.59], "O22": [10.14, 2.0, 10.35], "O24": [5.75, 6.27, 1.0], "O30": [3.37, 7.31, 5.2], "O32": [7.35, 5.35, 2.8], "O42": [4.99, 5.99, 3.79], "O52": [0.84, 8.01, 5.25], "O56": [5.38, 3.27, 0.54], "O61": [3.35, 4.63, 1.15], "O64": [8.91, 7.12, 4.37], "Sn73": [5.45, 4.71, 2.24], "Sn78": [1.0, 7.22, 3.48], "Sn84": [9.54, 1.55, 1.36], "Sn87": [2.78, 7.51, 0.74], "Sn95": [5.81, 3.46, 9.51], "Sn103": [4.62, 7.97, 3.39], "Sn104": [6.32, 1.7, 1.42], "Si105": [2.35, 3.36, 0.55]}}, {"charge": "0", "unpaired_electrons": 0, "lowest_of_the_charges_tried_at_fermi_levels": "above 0.97 eV", "formation_energy_in_r2scan_ev": -1.81, "bonds_of_the_added_Si": "O at 1.72, O at 1.73, O at 1.78, O at 1.79, O at 1.84 Å", "unpaired_electrons_tried_in_either_method": [0], "starts": {"HSE06": 1, "r²SCAN": 8}, "largest_force_ev_per_angstrom": 0.03, "relaxed_positions_of_atoms_that_moved_over_0.15_angstrom": {"O1": [2.8, 7.14, 2.77], "O2": [2.8, 3.66, 9.78], "O6": [4.8, 1.82, 8.88], "O7": [2.7, 1.8, 0.29], "O12": [7.94, 2.85, 0.95], "O24": [5.82, 6.31, 0.98], "O32": [7.32, 5.35, 2.82], "O55": [3.56, 10.58, 9.86], "O56": [5.26, 3.26, 0.49], "O61": [3.44, 4.96, 1.06], "O62": [2.81, 1.82, 7.28], "O64": [8.96, 7.11, 4.38], "O66": [2.17, 6.29, 10.26], "O67": [4.9, 5.21, 9.31], "Sn73": [5.27, 4.77, 2.17], "Sn78": [0.94, 7.23, 3.5], "Sn84": [9.51, 1.65, 1.45], "Sn102": [2.83, 1.52, 9.3], "Si105": [2.52, 3.55, 0.63]}}, {"charge": "−1", "unpaired_electrons": 1, "carriers": "some spread over the cell", "bonds_of_the_added_Si": "O at 1.72, O at 1.74, O at 1.77, O at 1.79, O at 1.84 Å", "atoms_with_most_spin": [{"atom": "Sn78", "spin": 0.03, "from_the_added_atom_angstrom": 4.9, "bonds": "O at 1.96, O at 2.01, O at 2.06, O at 2.08, O at 2.13 Å"}], "other_minima": [{"uncorrected_energy_over_this_in_hse06_ev": 0.07, "unpaired_electrons": 1}], "unpaired_electrons_tried_in_either_method": [1], "starts": {"HSE06": 3, "r²SCAN": 9}, "largest_force_ev_per_angstrom": 0.015, "relaxed_positions_of_atoms_that_moved_over_0.15_angstrom": {"O1": [2.78, 7.15, 2.78], "O2": [2.81, 3.65, 9.79], "O6": [4.8, 1.82, 8.88], "O7": [2.7, 1.8, 0.29], "O12": [7.94, 2.85, 0.95], "O24": [5.82, 6.3, 0.98], "O32": [7.32, 5.35, 2.83], "O55": [3.56, 10.58, 9.86], "O56": [5.26, 3.26, 0.49], "O61": [3.43, 4.97, 1.06], "O62": [2.82, 1.81, 7.28], "O64": [8.98, 7.11, 4.37], "O66": [2.16, 6.28, 10.26], "O67": [4.9, 5.2, 9.31], "Sn73": [5.27, 4.77, 2.17], "Sn84": [9.51, 1.66, 1.45], "Sn102": [2.83, 1.51, 9.3], "Si105": [2.53, 3.55, 0.63]}}, {"charge": "−2", "unpaired_electrons": 0, "carriers": "some spread over the cell", "bonds_of_the_added_Si": "O at 1.71, O at 1.74, O at 1.77, O at 1.79, O at 1.84 Å", "other_minima": [{"uncorrected_energy_over_this_in_hse06_ev": 0.05, "unpaired_electrons": 0}, {"uncorrected_energy_over_this_in_hse06_ev": 0.69, "unpaired_electrons": 2}], "unpaired_electrons_tried_in_either_method": [0, 2], "starts": {"HSE06": 3, "r²SCAN": 19}, "largest_force_ev_per_angstrom": 0.014, "relaxed_positions_of_atoms_that_moved_over_0.15_angstrom": {"O1": [2.76, 7.16, 2.8], "O2": [2.8, 3.64, 9.79], "O6": [4.81, 1.82, 8.89], "O7": [2.7, 1.79, 0.3], "O12": [7.94, 2.85, 0.94], "O24": [5.82, 6.29, 0.97], "O32": [7.32, 5.35, 2.83], "O55": [3.56, 10.58, 9.86], "O56": [5.26, 3.25, 0.5], "O61": [3.43, 4.97, 1.06], "O62": [2.82, 1.81, 7.29], "O66": [2.16, 6.28, 10.26], "O67": [4.9, 5.2, 9.32], "Sn73": [5.27, 4.77, 2.17], "Sn84": [9.52, 1.66, 1.46], "Sn102": [2.83, 1.51, 9.31], "Si105": [2.53, 3.55, 0.63]}}]}